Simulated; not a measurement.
{"formula": "LaScCu10", "space_group": "Pmmm", "property": "plasma frequency and Fermi velocity", "method": {"name": "r²SCAN", "program": "The DFT code and BoltzTraP2 26.3.1", "known_error": "In our tests on 28 metals, its plasma frequencies missed the measured ones by 13% in the median and were mostly too high, most of all in the magnets Fe and FeSn, at 1.7 and 2.6 times the measured."}, "notes": ["BoltzTraP2 interpolated the bands from 3568 irreducible k-points. The sums over the Fermi surface are at 300 K, without spin–orbit coupling. The plasma frequency is Drude's, unscreened. All electrons are taken to have one mean free path λ, which isn't calculated. Correlations that make electrons heavier are left out."], "structure": {"cell": {"a": 4.062, "b": 4.975, "c": 8.66}, "sites": [["La", "1a", 0, 0, 0], ["Sc", "1g", 0, 0.5, 0.5], ["Cu", "1d", 0.5, 0, 0.5], ["Cu", "1f", 0.5, 0.5, 0], ["Cu", "2q", 0, 0, 0.3444], ["Cu", "2r", 0, 0.5, 0.1825], ["Cu", "4v", 0.5, 0.2551, 0.2604]], "relaxed_in": "r²SCAN", "starting_structure": "a calculated one from the Alexandria database"}, "values": {"plasma_frequency_eV": 4.69, "rms_fermi_velocity_1e5_m_per_s": 4.91, "resistivity_times_mean_free_path_1e-16_ohm_m2": 12.0, "lowest_plasma_frequency_eV": 3.64, "highest_plasma_frequency_eV": 6.3, "resistivity_times_mean_free_path_along_best_axis_1e-16_ohm_m2": 7.56, "resistivity_times_mean_free_path_along_worst_axis_1e-16_ohm_m2": 16.9}, "ground_state": {"method": "r²SCAN", "program": "dft", "energy_above_hull_meV_per_atom": 18, "magnetic_order": "none"}, "notes_on_the_results": {"notes": ["The plasma frequency is 6.30 eV along a, 3.64 along c and 3.64 along b, with a root mean square of 4.69. On their own k-mesh, these sums have 0.51 states per eV and atom at the Fermi level.", "The resistivity times λ is 7.56 × 10⁻¹⁶ Ω m² along a, 16.8 along b and 16.9 along c, with a harmonic mean of 12.0."]}, "run_times": {"this_property": ["r²SCAN single point with band energies, 15 runs (12 atoms, 252 k-points): from 6 s (bands at 90 k-points) to 55 s (bands at 595 k-points) on 16 vCPUs, summing to 7.0 min.", "BoltzTraP2, band interpolation and Boltzmann transport, 4 runs (12 atoms, 9 bands): from 3 s (90 irreducible k-points) to 15 s (1,368 irreducible k-points) on 4 vCPUs (AMD EPYC), summing to 28 s.", "BoltzTraP2, band interpolation and Boltzmann transport (12 atoms, 9 bands, 3,568 irreducible k-points): 46 s on 32 vCPUs (AMD EPYC).", "Together these used 2.3 vCPU-hours."]}}